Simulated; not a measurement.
{"formula": "Cs5Tl9", "space_group": "P-62m", "property": "electric field gradients and quadrupole couplings", "method": {"name": "r²SCAN", "program": "dft", "known_error": "In our tests on 74 crystals, 83 quadrupole couplings of various elements lay typically 10% from the measured ones, and within 25% four times in five, though small ones can be far off."}, "notes": ["The gradients are for atoms at rest. Vzz is the tensor's principal value of largest size. A coupling is the size of eQVzz/h, for the isotope's tabulated quadrupole moment Q (Stone, IAEA, INDC(NDS)-0833, 2021). A site's number counts its element's sites in the structure's order.", "Spin–orbit coupling is left out, which can move the gradients at and beside Tl. In our tests it moved some heavy elements' by next to nothing, and Bi's in Bi₂Se₃ by over half."], "caution": "Some of these results are doubtful; see the notes after them.", "structure": {"cell": {"a": 10.632, "c": 18.494}, "sites": [["Cs", "1a", 0, 0, 0], ["Cs", "2d", "1/3", "2/3", 0.5], ["Cs", "6i", 0.2741, 0, 0.1859], ["Cs", "6i", 0.6134, 0, 0.3124], ["Tl", "2e", 0, 0, 0.3566], ["Tl", "3g", 0.7896, 0, 0.5], ["Tl", "4h", "1/3", "2/3", 0.1461], ["Tl", "6i", 0.276, 0, 0.412], ["Tl", "6i", 0.6202, 0, 0.0948], ["Tl", "6j", 0.172, 0.4667, 0]], "relaxed_in": "r²SCAN", "starting_structure": "a calculated one from the Open Quantum Materials Database"}, "values": {"sites": {"Cs1": {"Vzz_1e21_V_per_m2": 11.7, "asymmetry": 0.0, "Vzz_axis": "along c", "isotope": "133Cs", "quadrupole_coupling_size_MHz": 0.973, "highest_NQR_line_MHz": 0.209}, "Cs2": {"Vzz_1e21_V_per_m2": 10.0, "asymmetry": 0.0, "Vzz_axis": "along c", "isotope": "133Cs", "quadrupole_coupling_size_MHz": 0.833, "highest_NQR_line_MHz": 0.179}, "Cs3": {"Vzz_1e21_V_per_m2": 7.8, "asymmetry": 0.73, "Vzz_axis": "at 76° to its shortest bond (to Tl)", "isotope": "133Cs", "quadrupole_coupling_size_MHz": 0.647, "highest_NQR_line_MHz": 0.131}, "Cs4": {"Vzz_1e21_V_per_m2": -5.61, "asymmetry": 0.57, "Vzz_axis": "towards a neighbouring Tl", "isotope": "133Cs", "quadrupole_coupling_size_MHz": 0.465, "highest_NQR_line_MHz": 0.096}, "Tl1": {"Vzz_1e21_V_per_m2": -0.39, "asymmetry": 0.0}, "Tl2": {"Vzz_1e21_V_per_m2": 22.8, "asymmetry": 0.58}, "Tl3": {"Vzz_1e21_V_per_m2": -11.3, "asymmetry": 0.0}, "Tl4": {"Vzz_1e21_V_per_m2": -21.3, "asymmetry": 0.18}, "Tl5": {"Vzz_1e21_V_per_m2": null}, "Tl6": {"Vzz_1e21_V_per_m2": -7.35, "asymmetry": 0.82}}}, "ground_state": {"method": "r²SCAN", "program": "dft", "energy_above_hull_meV_per_atom": 0, "magnetic_order": "none"}, "notes_on_the_results": {"notes": ["In 10²¹ V/m², Vzz comes out as +2.94 (asymmetry 0.20) at Tl5. That isn't given as a value, since it changes much with the k-points.", "At Tl1, Tl2, Tl3, Tl4 and Tl6, a coarser mesh of k-points may change the gradient by up to a quarter, or by 0.04 × 10²¹ V/m² where it is small.", "We haven't compared a gradient at Tl1, Tl2, Tl3, Tl4 and Tl6 with measurement, so the known error doesn't cover it.", "Where the asymmetry is near 1, Vzz's sign and axis say little."]}, "run_times": {"this_property": ["r²SCAN single point with electric field gradients, 2 runs (42 atoms): 37 s (48 k-points) and 1.8 min (75 k-points) on 16 vCPUs."]}}